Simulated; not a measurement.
{"formula": "Ti6CO2", "space_group": "P-31m", "property": "phonon spectrum", "method": {"name": "harmonic phonons by finite displacements in r²SCAN", "program": "The DFT code for the forces and phonopy 4.13 for the interpolation, with our own scripts for the force constants and sums", "known_error": "In our tests on crystals that r²SCAN makes metals without moments, the entropy at 298 K was typically 2% from the measured one and at worst 13% too low (13 crystals), the highest optical frequency at Γ, without any longitudinal shift, typically 4% and at worst 14% (14), and the zone's boundary wasn't tested."}, "notes": ["The force constants are from frozen waves at 8 distinct wavevectors, on a superlattice that is at least 14 Å across.", "The electrons are smeared by 0.15 eV, which weakens any anomaly that comes from the Fermi surface.", "The sums over the modes are given whether or not the crystal survives to each temperature, and leave out anharmonicity, thermal expansion and the electrons' part.", "The k-points can move a metal's low modes far: in our tests a denser mesh raised one by half in one metal, and made a large imaginary one real in another.", "An instability that the Fermi surface causes between the calculated wavevectors could be missed, as could a weak one to a uniform strain.", "The Debye temperature is that of a Debye spectrum with the same mean frequency, and can lie far from the usual one, which rests on the sound waves.", "The dispersion's lines are in the reciprocal axes of the conventional cell, and run from Γ up to the wave that doubles the primitive cell. A point with * is interpolated, which is least sure for the lowest branches, and can make a real mode imaginary."], "caution": "The crystal's structure or ground state is in some doubt; see the notes after the results.", "structure": {"cell": {"a": 5.185, "c": 4.782}, "sites": [["Ti", "6k", 0.3338, 0, 0.2456], ["C", "1a", 0, 0, 0], ["O", "2d", "1/3", "2/3", 0.5]], "relaxed_in": "r²SCAN", "starting_structure": "a calculated one, made by putting other elements into a structure from the Materials Project or the Crystallography Open Database and relaxing it with the learned potential PET-OMat"}, "values": {"has_imaginary_modes": false, "highest_frequency_cm-1": 639, "optical_frequencies_at_gamma_cm-1": [173, 173, 182, 182, 203, 203, 225, 225, 248, 248, 251, 276, 284, 350, 376, 442, 458, 473, 473, 476, 476, 586, 635, 635], "frequencies_at_zone_boundary_cm-1": {"A": [96, 96, 118, 118, 189, 189, 189, 189, 196, 196, 224, 236, 264, 264, 300, 303, 326, 334, 447, 448, 473, 473, 485, 485, 585, 639, 639], "M": [114, 126, 169, 172, 175, 194, 201, 212, 223, 237, 240, 246, 247, 247, 261, 270, 285, 324, 443, 443, 461, 467, 468, 476, 582, 611, 632], "L": [135, 147, 186, 194, 205, 212, 216, 218, 227, 228, 229, 235, 236, 253, 258, 281, 284, 297, 448, 451, 457, 472, 473, 475, 584, 612, 635]}, "dispersion_cm-1": {"(ζ, 0, 0)": {"ζ = 0": [0, 0, 0, 173, 173, 182, 182, 203, 203, 225, 225, 248, 248, 251, 276, 284, 350, 376, 442, 458, 473, 473, 476, 476, 586, 635, 635], "ζ = 1/4*": [64, 82, 137, 181, 187, 192, 194, 197, 217, 218, 227, 233, 245, 247, 272, 275, 334, 353, 444, 451, 467, 471, 472, 475, 585, 623, 633], "ζ = 1/2": [114, 126, 169, 172, 175, 194, 201, 212, 223, 237, 240, 246, 247, 247, 261, 270, 285, 324, 443, 443, 461, 467, 468, 476, 582, 611, 632]}, "(ζ, ζ, 0)": {"ζ = 0": [0, 0, 0, 173, 173, 182, 182, 203, 203, 225, 225, 248, 248, 251, 276, 284, 350, 376, 442, 458, 473, 473, 476, 476, 586, 635, 635], "ζ = 1/3*": [131, 131, 136, 185, 202, 202, 203, 223, 223, 232, 234, 242, 242, 255, 255, 283, 283, 301, 442, 442, 457, 467, 467, 473, 584, 620, 620], "ζ = 1/2": [114, 126, 169, 172, 175, 194, 201, 212, 223, 237, 240, 246, 247, 247, 261, 270, 285, 324, 443, 443, 461, 467, 468, 476, 582, 611, 632]}, "(0, 0, ζ)": {"ζ = 0": [0, 0, 0, 173, 173, 182, 182, 203, 203, 225, 225, 248, 248, 251, 276, 284, 350, 376, 442, 458, 473, 473, 476, 476, 586, 635, 635], "ζ = 1/4*": [48, 48, 137, 150, 150, 181, 181, 196, 196, 212, 212, 250, 258, 258, 283, 291, 340, 363, 444, 453, 472, 472, 482, 482, 584, 639, 639], "ζ = 1/2": [96, 96, 118, 118, 189, 189, 189, 189, 196, 196, 224, 236, 264, 264, 300, 303, 326, 334, 447, 448, 473, 473, 485, 485, 585, 639, 639]}}, "density_of_states": {"bin_width_cm-1": 40, "percent_of_modes": [0, 1, 3, 5, 15, 19, 15, 6, 3, 0, 0, 22, 1, 0, 4, 7]}, "mean_frequency_cm-1": 317, "mean_frequency_by_element_cm-1": {"Ti": 237, "C": 567, "O": 432}, "debye_temperature_of_the_mean_frequency_K": 608, "widest_gap_cm-1": 95, "branch_groups": [{"branches": 18, "range_cm-1": [0, 376], "kinetic_energy_percent": {"Ti": 94}}, {"branches": 6, "range_cm-1": [441, 485], "kinetic_energy_percent": {"O": 88, "Ti": 12}}, {"branches": 1, "range_cm-1": [580, 586], "kinetic_energy_percent": {"C": 93}}, {"branches": 2, "range_cm-1": [611, 639], "kinetic_energy_percent": {"C": 87, "Ti": 13}}], "zero_point_energy_meV_per_atom": 58.9, "vibrational_free_energy_meV_per_atom": {"50 K": 59, "100 K": 58, "200 K": 49, "298 K": 33, "600 K": -56, "1000 K": -231}, "vibrational_entropy_J_per_K_mol_atoms": {"50 K": 0.6, "100 K": 3.9, "200 K": 12.6, "298 K": 19.9, "600 K": 35.4, "1000 K": 47.7}, "isochoric_heat_capacity_J_per_K_mol_atoms": {"50 K": 2.0, "100 K": 8.3, "200 K": 16.5, "298 K": 20.2, "600 K": 23.6, "1000 K": 24.4}, "isochoric_specific_heat_at_298_K_J_per_g_K": 0.549, "mean_on_site_force_constant_N_per_m": {"Ti": 181, "C": 240, "O": 183}, "rms_displacement_along_one_axis_at_298_K_Å": {"Ti": 0.067, "C": 0.073, "O": 0.07}, "rms_displacement_along_one_axis_at_0_K_Å": {"Ti": 0.041, "C": 0.054, "O": 0.052}, "rms_displacement_by_axis_at_298_K_Å": {"Ti": {"c": 0.067, "perpendicular to c": 0.068}, "C": {"c": 0.067, "perpendicular to c": 0.075}, "O": {"c": 0.068, "perpendicular to c": 0.071}}}, "ground_state": {"method": "r²SCAN", "program": "dft", "energy_above_hull_meV_per_atom": 53, "magnetic_order": "none"}, "notes_on_the_results": {"notes": ["The zone's boundary is listed only where a wave doubles the cell. The softest mode there has 85% of its kinetic energy on Ti and 11% on C, and moves the atoms mostly perpendicular to c. C moves furthest.", "The remaining notes are on the crystal's structure and ground state.", "Another structure of this formula, one from Alexandria in space group Pnnm, lies 23 meV per atom below the crystal."]}, "run_times": {"this_property": ["r²SCAN single point (9 atoms, 1,200 k-points): 30 s on 4 vCPUs (Intel Xeon).", "r²SCAN single point, 54 runs: from 31 s (9 atoms, 1,200 k-points) to 12 min (54 atoms, 200 k-points) on 16 vCPUs, summing to 3.5 h.", "phonopy, phonon spectrum and thermal properties from given force constants (9 atoms): 2 s on 4 vCPUs (Intel Xeon).", "phonopy, phonon density of states from given force constants (9 atoms): 3 s on 4 vCPUs (Intel Xeon).", "phonopy, phonon dispersion from given force constants (9 atoms): 3 s on 4 vCPUs (Intel Xeon).", "Together these used 55 vCPU-hours."]}}